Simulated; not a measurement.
{"material": "Cu₃Sb with Al on 3 of 6 Sb sites", "family": "alloyed compounds of solder joints and wire bonds", "design": {"compound": "Cu3Sb", "pad_additive": "none", "pad_percent": 10, "solder_additive": "Al", "solder_percent": 50}, "formula": "Cu6SbAl", "started_from": "a structure of the plain compound from a list of calculated crystals, which a learned potential may have relaxed", "space_group_of_that_start": "Pmmn", "method": "r²SCAN, at 0 K, with the cell and atoms relaxed and without spin–orbit coupling", "check_against_measurements": {"summary": "For plain compounds the change of volume passed its check against diffraction, where differences between two missed by 1.6 percentage points (root mean square, 106 crystals), or 2.1 for those of Fe and Co (19). So did an additive's effect on it in alloys without Fe or Co, missing by 0.8 in 10 series. The heat was compared with calorimetry on 52 crystals, and on 11 additions, whose effects it missed by 3.7 kJ for each mole of atoms, against a bar of 2.5, and the energy above rivals is unchecked.", "properties": {"change of volume": {"bar": "missed, with an error in an additive's effect of 1.01 percentage points in alloys with Fe or Co, the only ones that missed, against a bar of 1 and 1.7 for predicting no change", "least_change_taken_as_resolved": "2.2 percentage points"}, "heat of reaction": {"bar": "missed, with an error in a change of 11 kJ for each mole of atoms, against a bar of 8 and 27 for predicting no change", "least_change_taken_as_resolved": "11.1 kJ/mol of atoms"}}}, "warnings": "The compound is in the lowest of the ordered structures that were tried, which isn't always the one that is known, and it may form only when hot or under pressure. Most measured compounds of Cu, Ni, Fe and Co give out more heat than is calculated, so a positive heat needn't mean that one doesn't form. The rivals are the elements and a list of binary compounds, calculated in the same way, with no solid solutions or ternary compounds. Phonons aren't tested.", "volume_change_on_forming_from_the_solid_elements_percent": -8.9, "heat_of_formation_kJ_per_mole_of_atoms": -4.21, "energy_above_its_rivals_kJ_per_mole_of_atoms": 5.53, "rivals_lowest_mixture_by_shares_of_the_atoms": {"Cu": 0.375, "Sb": 0.125, "Cu3Al": 0.5}, "largest_move_of_an_atom_on_relaxing_angstrom": 0.21, "largest_strain_of_the_cells_shape_percent": 3.3, "passes_the_test_of_stability": true, "test_of_stability": "On relaxing, no atom moves by over 0.6 Å and the cell's shape strains by at most 12%. The crystal also lies at most 5 kJ for each mole of atoms above its rivals, or, if the compound without additives already lies above its own rivals, at most 5 kJ more than that.", "volume_cubic_angstrom_per_atom": 13.227, "density_g_per_cm3": 8.318, "structure_before_relaxing": {"cell_angstrom": [[6.3583, 0.0, 0.0], [2.7457, 6.1565, 0.0], [0.867, 1.3231, 8.1185]], "symbols": ["Cu", "Cu", "Cu", "Cu", "Cu", "Cu", "Al", "Sb", "Cu", "Cu", "Cu", "Cu", "Cu", "Cu", "Al", "Sb", "Cu", "Cu", "Cu", "Cu", "Cu", "Cu", "Sb", "Al"], "fractional_positions": [[0.63555, 0.93223, 0.06777], [0.36445, 0.56777, 0.93223], [0.81805, 0.2151, 0.03315], [0.18195, 0.2849, 0.96685], [0.65022, 0.55076, 0.20098], [0.01645, 0.6159, 0.13235], [0.55999, 0.22, 0.78], [0.44001, 0.28, 0.22], [0.30221, 0.59889, 0.40111], [0.03112, 0.23444, 0.26556], [0.48472, 0.88177, 0.36649], [0.84862, 0.95156, 0.30018], [0.31689, 0.21743, 0.53432], [0.68311, 0.28257, 0.46568], [0.22666, 0.88667, 0.11333], [0.10667, 0.94666, 0.55334], [0.96888, 0.26556, 0.73444], [0.69779, 0.90111, 0.59889], [0.15138, 0.54844, 0.69982], [0.51528, 0.61823, 0.63351], [0.98355, 0.8841, 0.86765], [0.34978, 0.94924, 0.79902], [0.89333, 0.55334, 0.44666], [0.77334, 0.61333, 0.88667]]}, "structure_after_relaxing": {"cell_angstrom": [[6.2851, 0.0989, -0.1429], [2.8098, 6.2036, -0.0256], [0.6947, 1.3853, 8.1926]], "symbols": ["Cu", "Cu", "Cu", "Cu", "Cu", "Cu", "Al", "Sb", "Cu", "Cu", "Cu", "Cu", "Cu", "Cu", "Al", "Sb", "Cu", "Cu", "Cu", "Cu", "Cu", "Cu", "Sb", "Al"], "fractional_positions": [[0.61221, 0.93762, 0.04811], [0.38808, 0.56342, 0.93736], [0.81, 0.21978, 0.02142], [0.18851, 0.27894, 0.96711], [0.63833, 0.56409, 0.18337], [0.02031, 0.61889, 0.1239], [0.55609, 0.22043, 0.78491], [0.44499, 0.27853, 0.21872], [0.29165, 0.61536, 0.38685], [0.03762, 0.22275, 0.25891], [0.47171, 0.88809, 0.35436], [0.86859, 0.93981, 0.28893], [0.31919, 0.22298, 0.54812], [0.68128, 0.27903, 0.48001], [0.22253, 0.88982, 0.10278], [0.11148, 0.94665, 0.55999], [0.94471, 0.27725, 0.73856], [0.71082, 0.89186, 0.62207], [0.14676, 0.54859, 0.70839], [0.53297, 0.60009, 0.64912], [0.97013, 0.88569, 0.86847], [0.36629, 0.94514, 0.81401], [0.88869, 0.55465, 0.44419], [0.77703, 0.61051, 0.89034]]}, "additives_sites": "One ordered arrangement, the lowest that the learned potential PET-MAD found on relaxing candidates. It also gave the starting volume.", "unused_percentage": "Where the design's additive is \"none\", nothing is added, and the percentage beside it has no effect.", "run_times": ["search of arrangements with the learned potential PET-MAD (24 atoms): 70 s on 16 vCPUs (AMD EPYC).", "r²SCAN relaxation of the cell (24 atoms): 814 s on 16 vCPUs (Intel Xeon).", "r²SCAN relaxation of the cell (24 atoms): 833 s on 60 vCPUs (Intel Xeon).", "r²SCAN bands in the DFT code (24 atoms): 161 s on 60 vCPUs (AMD EPYC)."]}